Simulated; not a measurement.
{"formula": "BaGa2Al", "space_group": "Pnma", "property": "electric field gradients and quadrupole couplings", "method": {"name": "r²SCAN", "program": "dft", "known_error": "In our tests on 74 crystals, 83 quadrupole couplings of various elements lay typically 10% from the measured ones, and within 25% four times in five, though small ones can be far off."}, "notes": ["The gradients are for atoms at rest. Vzz is the tensor's principal value of largest size. A coupling is the size of eQVzz/h, for the isotope's tabulated quadrupole moment Q (Stone, IAEA, INDC(NDS)-0833, 2021). A site's number counts its element's sites in the structure's order."], "values": {"sites": {"Ba1": {"Vzz_1e21_V_per_m2": 2.76, "asymmetry": 0.36, "isotope": "137Ba", "quadrupole_coupling_size_MHz": 15.7, "highest_NQR_line_MHz": 8.04}, "Ba2": {"Vzz_1e21_V_per_m2": 4.1, "asymmetry": 0.66, "isotope": "137Ba", "quadrupole_coupling_size_MHz": 23.4, "highest_NQR_line_MHz": 12.5}, "Ga1": {"Vzz_1e21_V_per_m2": 4.68, "asymmetry": 0.78, "isotope": "69Ga", "quadrupole_coupling_size_MHz": 19.4, "highest_NQR_line_MHz": 10.6}, "Ga2": {"Vzz_1e21_V_per_m2": 3.23, "asymmetry": 0.35, "isotope": "69Ga", "quadrupole_coupling_size_MHz": 13.3, "highest_NQR_line_MHz": 6.81}, "Ga3": {"Vzz_1e21_V_per_m2": -4.12, "asymmetry": 0.3, "isotope": "69Ga", "quadrupole_coupling_size_MHz": 17.0, "highest_NQR_line_MHz": 8.65}, "Ga4": {"Vzz_1e21_V_per_m2": 3.02, "asymmetry": 0.16, "isotope": "69Ga", "quadrupole_coupling_size_MHz": 12.5, "highest_NQR_line_MHz": 6.27}, "Al1": {"Vzz_1e21_V_per_m2": -1.56, "asymmetry": 0.56, "Vzz_axis": "at 45° to its shortest bond (to Ga)", "isotope": "27Al", "quadrupole_coupling_size_MHz": 5.54, "highest_NQR_line_MHz": 1.58}, "Al2": {"Vzz_1e21_V_per_m2": -0.94, "asymmetry": 0.08, "Vzz_axis": "at 48° to its shortest bond (to Ga)", "isotope": "27Al", "quadrupole_coupling_size_MHz": 3.34, "highest_NQR_line_MHz": 1.0}}}, "structure": {"cell": {"a": 15.354, "b": 4.39, "c": 11.814}, "sites": [["Ba", "4c", 0.0602, 0.25, 0.2491], ["Ba", "4c", 0.297, 0.25, 0.0251], ["Ga", "4c", 0.0173, 0.25, 0.5442], ["Ga", "4c", 0.1073, 0.25, 0.7276], ["Ga", "4c", 0.2752, 0.25, 0.7408], ["Ga", "4c", 0.3734, 0.25, 0.5354], ["Al", "4c", 0.0555, 0.25, 0.9441], ["Al", "4c", 0.3146, 0.25, 0.3227]], "relaxed_in": "r²SCAN", "starting_structure": "a calculated one from the Alexandria database"}, "ground_state": {"method": "r²SCAN", "program": "dft", "energy_above_hull_meV_per_atom": 26, "magnetic_order": "none"}, "notes_on_the_results": {"notes": ["By Löwdin's projections, Al1's p orbital along the axis of Vzz holds 0.72 electrons, and the two across it 0.61 each on average; Al2's p orbital along the axis of Vzz holds 0.71 electrons, and the two across it 0.64 each on average. These counts move charge from anions to cations, so they compare only between sites with like neighbours, and to about 0.03 electron. In our tests an imbalance of under 0.2 electron followed the gradient poorly.", "At Ba1, Ba2, Ga1, Ga2, Ga3 and Ga4, a coarser mesh of k-points may change the gradient by up to a quarter, or by 0.04 × 10²¹ V/m² where it is small."]}, "run_times": {"this_property": ["r²SCAN single point with electric field gradients, 2 runs (32 atoms): 19 s (72 k-points) and 37 s (144 k-points) on 16 vCPUs.", "r²SCAN single point (32 atoms, 144 k-points): 53 s on 16 vCPUs (Intel Xeon).", "Together these used 29 vCPU-minutes."]}}